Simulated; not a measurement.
{"material": "amorphous Si₀.₉Y₀.₁O₁.₆₇N₀.₁₉ on GaN", "family": "amorphous insulators on GaN and silicon carbide", "design": {"channel": "GaN", "host": "Si", "guest": "Y", "share": 0.1, "nitrogen": 0.1}, "what": "one cell of amorphous Si₀.₉Y₀.₁O₁.₆₇N₀.₁₉", "formula": "Y4N8O66Si36", "method": "Quenched from the melt with the learned potential PET-MAD, which also gave the vibrations, and relaxed with its cell in r²SCAN (our DFT code). The gap with vibrations is from one snapshot, so its difference from the gap at rest is noisy. A gap is at Γ. It passes over one filled level for every 20 anions, and up to as many empty ones that are spread over fewer than ten atoms. The optical permittivity is from r²SCAN in VASP.", "check_against_measurements": {"summary": "Barriers for holes were compared with 18 photoemission values from three groups, mostly of simple oxides on GaN. A change of insulator within one group's values was 0.63 eV off, against 1.03 eV for predicting no change, but among the metal oxides alone it was hardly better than predicting no change. Barriers for electrons failed the same check (1.6 eV off, no better than no change), and oxynitrides, the interface's own dipole and the other properties are unchecked.", "properties": {"barrier for holes": {"bar": "missed, with an error in a change of 0.63 eV, where 0.5 was allowed and predicting no change gives 1.03", "least_change_taken_as_resolved": "0.65 eV"}}, "failed": {"barrier for electrons": "an error in a change of 1.63 eV, against a bar of 0.50 and 1.60 for predicting no change"}}, "known_limit": "Against 12 measured cases on GaN and SiC, ten of this method's conduction edges were within about 0.8 eV, as often high as low. MgO's was about 3 eV too low, and that of an oxide of Al and Ti 1.5 eV too high. So a change in the barrier for electrons between insulators was no better than predicting none.", "caveats": ["By our own rule, a cell is partly crystallised if its cations' strongest Bragg peak is over half a perfect crystal's. Glassy ones have 0.15 to 0.4 of it, and some lie between.", "The hybrid's gaps of these glasses can miss those of real films by about 2 eV either way. Silica's is 9.9 eV against a measured 8.9 (Afanas'ev and Stesmans, 2000), and MgO's barriers on GaN are 2.3 eV for holes and 0.1 for electrons, against a measured 1.2 and 2.8 (Supardan and colleagues, 2019)."], "quench_ps": 13.8, "partly_crystallised": false, "density_g_cm3": 2.355, "optical_permittivity_zz": 2.306, "gap_ev": {"r2scan": 4.53, "hse06": 5.538, "dielectric_dependent_pbe0": 8.077, "dielectric_dependent_pbe0_with_vibrations": 7.708}, "cations": {"Si": {"anions_around": 3.944, "median_bond_angstrom": 1.628}, "Y": {"anions_around": 6.0, "median_bond_angstrom": 2.315}}, "largest_force_left_ev_angstrom": 0.022, "structure_from_learned_potential": {"lattice_angstrom": [[12.147, 0.0, 0.0], [0.0, 12.147, 0.0], [0.0, 0.0, 12.147]], "sites_fractional": [["O", 0.3959, 0.6756, 0.1794], ["O", 0.8899, 0.9325, 0.1935], ["O", 0.1635, 0.5854, 0.026], ["Si", 0.4073, 0.5493, 0.1428], ["O", 0.2895, 0.2311, 0.0235], ["Si", 0.1458, 0.9498, 0.0387], ["Si", 0.707, 0.2562, 0.7857], ["O", 0.0415, 0.8151, 0.2862], ["Y", 0.2311, 0.404, 0.0203], ["O", 0.0814, 0.0035, 0.9344], ["O", 0.877, 0.359, 0.0847], ["O", 0.0089, 0.0843, 0.7513], ["N", 0.1101, 0.9915, 0.1588], ["O", 0.1622, 0.7182, 0.4335], ["O", 0.3835, 0.498, 0.5283], ["Si", 0.6408, 0.5653, 0.3603], ["Si", 0.7492, 0.9375, 0.4445], ["Si", 0.638, 0.884, 0.6633], ["O", 0.994, 0.168, 0.5356], ["Si", 0.6498, 0.4848, 0.1508], ["O", 0.9634, 0.3987, 0.7528], ["Si", 0.4102, 0.7901, 0.4982], ["Si", 0.0721, 0.3739, 0.8194], ["Si", 0.8407, 0.4574, 0.7776], ["O", 0.3032, 0.4836, 0.193], ["O", 0.2759, 0.9986, 0.0087], ["O", 0.539, 0.8922, 0.9855], ["O", 0.6665, 0.3835, 0.0693], ["Si", 0.7558, 0.0342, 0.8324], ["O", 0.1308, 0.6913, 0.8441], ["N", 0.7012, 0.9327, 0.3101], ["O", 0.1186, 0.41, 0.1746], ["Si", 0.1862, 0.7016, 0.9661], ["O", 0.6635, 0.051, 0.9277], ["N", 0.6395, 0.946, 0.535], ["O", 0.5184, 0.4883, 0.175], ["Si", 0.78, 0.8626, 0.2152], ["O", 0.1504, 0.8149, 0.0237], ["Si", 0.2441, 0.2658, 0.6765], ["N", 0.1928, 0.3323, 0.7867], ["O", 0.953, 0.6572, 0.4108], ["Si", 0.5113, 0.4638, 0.5397], ["N", 0.721, 0.6306, 0.4568], ["O", 0.8212, 0.4601, 0.9118], ["O", 0.7031, 0.5904, 0.0931], ["Si", 0.1825, 0.4885, 0.2607], ["Si", 0.466, 0.741, 0.2721], ["Si", 0.5669, 0.0193, 0.0123], ["Si", 0.6246, 0.7865, 0.9944], ["O", 0.8217, 0.8253, 0.4622], ["O", 0.6972, 0.7594, 0.8896], ["O", 0.0451, 0.9826, 0.5607], ["Si", 0.8286, 0.7071, 0.3981], ["O", 0.5228, 0.0421, 0.3652], ["Si", 0.5757, 0.9717, 0.2629], ["Si", 0.7793, 0.3618, 0.9984], ["O", 0.2383, 0.3412, 0.5653], ["O", 0.7342, 0.9307, 0.7463], ["O", 0.19, 0.5572, 0.5748], ["O", 0.3911, 0.53, 0.0077], ["O", 0.9026, 0.656, 0.0657], ["O", 0.5703, 0.6643, 0.3012], ["O", 0.7628, 0.14, 0.7516], ["O", 0.3819, 0.7532, 0.3748], ["Si", 0.6354, 0.6629, 0.5663], ["Si", 0.0181, 0.9432, 0.2418], ["O", 0.463, 0.1007, 0.9837], ["O", 0.7358, 0.2657, 0.9162], ["O", 0.7543, 0.3667, 0.7269], ["O", 0.1073, 0.601, 0.2635], ["O", 0.1848, 0.1496, 0.6469], ["Y", 0.8314, 0.7479, 0.7848], ["O", 0.834, 0.0354, 0.4732], ["Si", 0.0636, 0.7014, 0.3457], ["O", 0.7074, 0.4898, 0.2723], ["Si", 0.1884, 0.6893, 0.5588], ["N", 0.7176, 0.809, 0.0988], ["O", 0.5032, 0.1217, 0.5723], ["Y", 0.3746, 0.8023, 0.7672], ["O", 0.3142, 0.7452, 0.5838], ["O", 0.3215, 0.7239, 0.9449], ["O", 0.0083, 0.0251, 0.3489], ["O", 0.4464, 0.6391, 0.8056], ["N", 0.8078, 0.7283, 0.2616], ["Si", 0.9899, 0.9845, 0.8414], ["O", 0.2167, 0.8735, 0.767], ["O", 0.3724, 0.2361, 0.702], ["Si", 0.335, 0.1131, 0.0069], ["O", 0.8685, 0.0093, 0.8945], ["Si", 0.4942, 0.2307, 0.6507], ["O", 0.5862, 0.0362, 0.1448], ["O", 0.6906, 0.7543, 0.6499], ["O", 0.5193, 0.8889, 0.7167], ["O", 0.4185, 0.9227, 0.5109], ["O", 0.5588, 0.4782, 0.4168], ["Si", 0.1073, 0.7986, 0.7618], ["Si", 0.2566, 0.4601, 0.5122], ["Si", 0.5192, 0.0126, 0.4976], ["Si", 0.4295, 0.641, 0.9342], ["O", 0.4994, 0.8638, 0.2355], ["Si", 0.0634, 0.098, 0.6312], ["O", 0.8403, 0.579, 0.7325], ["N", 0.9851, 0.8553, 0.7911], ["O", 0.1002, 0.7394, 0.6407], ["O", 0.5782, 0.2372, 0.7542], ["O", 0.585, 0.5484, 0.6148], ["O", 0.0649, 0.4019, 0.9465], ["Y", 0.9849, 0.5007, 0.0777], ["Si", 0.7904, 0.6861, 0.1261], ["O", 0.5319, 0.687, 0.0058], ["O", 0.5249, 0.7312, 0.5291], ["Si", 0.9673, 0.0508, 0.4698], ["O", 0.2157, 0.454, 0.3844], ["O", 0.5211, 0.338, 0.5767]]}, "structure_after_r2scan": {"lattice_angstrom": [[12.221, -0.22, -0.005], [-0.22, 11.958, -0.237], [-0.005, -0.237, 12.24]], "sites_fractional": [["O", 0.3958, 0.6783, 0.1719], ["O", 0.8985, 0.9335, 0.2055], ["O", 0.165, 0.5871, 0.0281], ["Si", 0.4024, 0.5488, 0.135], ["O", 0.2995, 0.2346, 0.0205], ["Si", 0.1465, 0.9524, 0.05], ["Si", 0.7121, 0.2564, 0.775], ["O", 0.0451, 0.8077, 0.2858], ["Y", 0.2253, 0.3982, 0.0107], ["O", 0.076, 0.0064, 0.9533], ["O", 0.8689, 0.3809, 0.0755], ["O", 0.0193, 0.0854, 0.7674], ["N", 0.1201, 0.9924, 0.1739], ["O", 0.1547, 0.7142, 0.4379], ["O", 0.3788, 0.4884, 0.5252], ["Si", 0.6322, 0.5629, 0.3512], ["Si", 0.7515, 0.9412, 0.4489], ["Si", 0.6366, 0.8849, 0.6628], ["O", 0.0069, 0.1652, 0.5543], ["Si", 0.6424, 0.4855, 0.1379], ["O", 0.9692, 0.4148, 0.7462], ["Si", 0.4076, 0.7832, 0.4956], ["Si", 0.0714, 0.3847, 0.816], ["Si", 0.8433, 0.4633, 0.7648], ["O", 0.3003, 0.484, 0.1909], ["O", 0.2758, 0.0009, 0.0158], ["O", 0.5466, 0.8921, 0.9886], ["O", 0.6597, 0.3869, 0.0491], ["Si", 0.7566, 0.0368, 0.8361], ["O", 0.1312, 0.6876, 0.847], ["N", 0.706, 0.9391, 0.3146], ["O", 0.1181, 0.3994, 0.1676], ["Si", 0.1876, 0.7031, 0.9681], ["O", 0.6675, 0.0575, 0.9331], ["N", 0.6411, 0.9487, 0.5378], ["O", 0.5115, 0.4864, 0.1601], ["Si", 0.7834, 0.8669, 0.2199], ["O", 0.1485, 0.8164, 0.0268], ["Si", 0.2461, 0.2708, 0.6805], ["N", 0.1923, 0.342, 0.789], ["O", 0.945, 0.6538, 0.406], ["Si", 0.5062, 0.4585, 0.5297], ["N", 0.7145, 0.629, 0.4497], ["O", 0.8156, 0.4727, 0.896], ["O", 0.6992, 0.5941, 0.0872], ["Si", 0.1815, 0.4783, 0.2584], ["Si", 0.4639, 0.7405, 0.271], ["Si", 0.5743, 0.022, 0.0198], ["Si", 0.6292, 0.7859, 0.9957], ["O", 0.8205, 0.8274, 0.4627], ["O", 0.7006, 0.7559, 0.8914], ["O", 0.0429, 0.9753, 0.5754], ["Si", 0.8238, 0.7068, 0.3949], ["O", 0.5306, 0.0474, 0.372], ["Si", 0.5818, 0.9761, 0.2685], ["Si", 0.7772, 0.3771, 0.9844], ["O", 0.2294, 0.3336, 0.5653], ["O", 0.7319, 0.9275, 0.7512], ["O", 0.1862, 0.5501, 0.5696], ["O", 0.3823, 0.5292, 0.0008], ["O", 0.9046, 0.6581, 0.072], ["O", 0.5657, 0.6637, 0.2967], ["O", 0.7606, 0.1343, 0.7477], ["O", 0.3782, 0.743, 0.3723], ["Si", 0.6306, 0.6609, 0.5592], ["Si", 0.0265, 0.9402, 0.2523], ["O", 0.4692, 0.0994, 0.9963], ["O", 0.745, 0.271, 0.903], ["O", 0.765, 0.3614, 0.7114], ["O", 0.1022, 0.5889, 0.2664], ["O", 0.1944, 0.1443, 0.6608], ["Y", 0.8274, 0.7508, 0.7797], ["O", 0.841, 0.0388, 0.4825], ["Si", 0.0596, 0.6951, 0.3471], ["O", 0.6958, 0.4876, 0.2603], ["Si", 0.1841, 0.684, 0.5599], ["N", 0.7228, 0.8132, 0.0999], ["O", 0.4957, 0.1172, 0.5796], ["Y", 0.3734, 0.8007, 0.7661], ["O", 0.3116, 0.7412, 0.5818], ["O", 0.3218, 0.7277, 0.9473], ["O", 0.0199, 0.017, 0.3664], ["O", 0.4378, 0.6378, 0.8036], ["N", 0.8027, 0.7305, 0.2618], ["Si", 0.9921, 0.9851, 0.8533], ["O", 0.2185, 0.8724, 0.7731], ["O", 0.3758, 0.2549, 0.7025], ["Si", 0.3421, 0.1145, 0.013], ["O", 0.8685, 0.0131, 0.8962], ["Si", 0.4938, 0.2357, 0.6483], ["O", 0.5949, 0.039, 0.152], ["O", 0.6863, 0.7547, 0.6451], ["O", 0.5184, 0.8885, 0.7148], ["O", 0.4206, 0.9178, 0.5069], ["O", 0.5477, 0.4758, 0.4065], ["Si", 0.1077, 0.7951, 0.7683], ["Si", 0.2513, 0.4505, 0.5082], ["Si", 0.5213, 0.0114, 0.4999], ["Si", 0.4252, 0.642, 0.9319], ["O", 0.5018, 0.8659, 0.2423], ["Si", 0.0709, 0.093, 0.647], ["O", 0.8383, 0.583, 0.7157], ["N", 0.9881, 0.8535, 0.799], ["O", 0.1001, 0.7321, 0.6465], ["O", 0.5825, 0.2442, 0.7467], ["O", 0.5809, 0.5453, 0.6076], ["O", 0.0574, 0.4053, 0.9436], ["Y", 0.9935, 0.5099, 0.086], ["Si", 0.7909, 0.6886, 0.1255], ["O", 0.5316, 0.6858, 0.0015], ["O", 0.5203, 0.7256, 0.5249], ["Si", 0.9742, 0.0468, 0.4845], ["O", 0.2131, 0.4418, 0.3798], ["O", 0.5215, 0.3323, 0.5632]]}, "run_times": ["r²SCAN and HSE06 on the channel's crystal in our DFT code (4 atoms): 11 s on 16 vCPUs (Intel Xeon).", "melt, quench and vibrations of the glass with PET-MAD, 6 runs (114 atoms): 2,465 to 4,131 s each on 4 vCPUs (AMD EPYC).", "r²SCAN relaxation of the glass in our DFT code, 6 runs (114 atoms): 252 to 622 s each on 16 vCPUs (Intel Xeon).", "levels of the glass in our DFT code, once with HSE06 and twice with dielectric-dependent PBE0, 6 runs (114 atoms): 255 to 846 s each on 16 vCPUs (Intel Xeon).", "melt and quench of the insulator on the channel with PET-MAD, 10 runs (297 atoms): 1,230 to 1,761 s each on 16 vCPUs (AMD EPYC).", "r²SCAN relaxation of the stack in our DFT code, 10 runs (387 atoms): 544 to 1,233 s each on 16 vCPUs (Intel Xeon)."]}